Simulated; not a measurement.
{"formula": "CaLa3C", "space_group": "P2_1/c", "property": "plasma frequency and Fermi velocity", "method": {"name": "r²SCAN", "program": "The DFT code and BoltzTraP2 26.3.1", "known_error": "In our tests on 28 metals, its plasma frequencies missed the measured ones by 13% in the median and were mostly too high, most of all in the magnets Fe and FeSn, at 1.7 and 2.6 times the measured."}, "notes": ["BoltzTraP2 interpolated the bands from 1782 irreducible k-points. The sums over the Fermi surface are at 300 K, without spin–orbit coupling. The plasma frequency is Drude's, unscreened. All electrons are taken to have one mean free path λ, which isn't calculated. Correlations that make electrons heavier are left out.", "These are the figures of the magnetic order that is given, and can change much with that order.", "The remaining notes are on the crystal's structure and ground state.", "r²SCAN can give a metal moments that are too large, or that the real one lacks, and can choose the wrong order."], "values": {"plasma_frequency_eV": 1.23, "rms_fermi_velocity_1e5_m_per_s": 1.79, "resistivity_times_mean_free_path_1e-16_ohm_m2": 63.6, "lowest_plasma_frequency_eV": 1.12, "highest_plasma_frequency_eV": 1.42, "resistivity_times_mean_free_path_along_best_axis_1e-16_ohm_m2": 50.1, "resistivity_times_mean_free_path_along_worst_axis_1e-16_ohm_m2": 74.6, "spin_polarisation_of_current_percent": 56}, "structure": {"cell": {"a": 10.172, "b": 6.747, "c": 9.914, "beta": 100.25}, "sites": [["Ca", "4e", 0.0609, 0.1053, 0.1916], ["La", "4e", 0.2189, 0.6107, 0.0696], ["La", "4e", 0.3295, 0.08, 0.9441], ["La", "4e", 0.4403, 0.5723, 0.8185], ["C", "4e", 0.438, 0.743, 0.5535]], "relaxed_in": "r²SCAN", "starting_structure": "a calculated one from the Alexandria database"}, "ground_state": {"method": "r²SCAN", "program": "dft", "energy_above_hull_meV_per_atom": 56, "magnetic_order": "ferromagnetic", "kind_of_order_is_decided_in_this_method": false}, "notes_on_the_results": {"notes": ["The plasma frequency is 1.42 eV at 14° from c and 1.12 across that direction, with a root mean square of 1.23.", "The resistivity times λ is 50.1 × 10⁻¹⁶ Ω m² at 6° from c, 72.3 at 6° from the normal to the bc plane and 74.6 along b, with a harmonic mean of 63.6.", "The mean plasma frequency is 1.08 eV for the majority spin and 0.58 eV for the minority spin, which add in squares. In these sums the two spins have 0.50 and 0.11 states per eV and atom, with root-mean-square velocities of 1.74 and 2.00 × 10⁵ m/s. With one relaxation time, the current's spin polarisation is 56%, in favour of the majority spin."]}, "run_times": {"this_property": ["r²SCAN single point with band energies, 13 runs (20 atoms, 144 k-points, spin-polarised): from 1.8 min (bands at 39 k-points) to 7.9 min (bands at 320 k-points) on 16 vCPUs, summing to 74 min.", "BoltzTraP2, band interpolation and Boltzmann transport, 5 runs (20 atoms): from 5 s (25 bands, 39 irreducible k-points) to 21 s (26 bands, 1,782 irreducible k-points) on 4 vCPUs (Intel Xeon), summing to 47 s.", "Together these used 20 vCPU-hours."]}}